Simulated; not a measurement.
{"formula": "CaBi2", "space_group": "Cmcm", "property": "sound speeds, the Debye temperature, and rough estimates of the thermal conductivity", "method": {"name": "Christoffel's equation for sound, starting from the crystal as relaxed in LDA", "program": "dft", "run_in": "LDA", "by_quantity": ["Debye temperature, longitudinal speed of sound, transverse speed of sound: LDA, from the elastic constants"], "in_general": "The elastic constants, from strained cells in the ground state's own method, give the speeds and the Debye temperature. Cahill's model gives the conductivity of a glass, and Slack's formula a rough one for the crystal, with no scattering calculated and the anharmonicity guessed from Poisson's ratio. In our test on 51 measured crystals, with r²SCAN's elastic constants, Slack's was typically off by a factor of 2.6, either way. The ground state's own program gives the stresses. Our own scripts fit the elastic constants to them, and apply the published formulas."}, "values": {"longitudinal_sound_speed_of_a_polycrystal_in_km/s": 2.98, "shear_sound_speed_of_a_polycrystal_in_km/s": 1.61, "Debye_mean_of_the_sound_speeds_in_km/s": 1.78, "highest_sound_speed_in_any_direction_in_km/s": 3.36, "lowest_sound_speed_in_any_direction_in_km/s": 1.3, "acoustic_impedance_of_a_polycrystal_in_MRayl": 26.3, "Debye_temperature_from_the_elastic_constants_in_K": 173, "least_lattice_thermal_conductivity_at_300_K_by_Cahill's_model_in_W/(m_K)": 0.36, "lattice_thermal_conductivity_at_300_K_by_Slack's_formula_in_W/(m_K)": null}, "structure": {"cell": {"a": 4.649, "b": 16.638, "c": 4.465}, "sites": [["Ca", "4c", 0, 0.0983, 0.25], ["Bi", "4c", 0, 0.4336, 0.25], ["Bi", "4c", 0, 0.7425, 0.25]], "relaxed_in": "LDA", "starting_structure": "a measured one from the Crystallography Open Database"}, "notes_on_the_results": {"notes": ["Sound, from the elastic constants by the DFT code's LDA: in a polycrystal 2.98 km/s lengthwise and 1.61 in shear, from a bulk modulus of 48.0 GPa, a shear modulus of 22.8 GPa and a density of 8.81 g/cm³. Its acoustic impedance is 26.3 MRayl.", "The three waves' speeds in km/s are 3.01, 1.98 and 1.47 along a; 2.80, 1.68 and 1.47 along b; 3.00, 1.98 and 1.68 along c. Over all directions they range from 1.30 to 3.36.", "Debye temperature: 173 K, from a mean speed of 1.78 km/s, which is over the single crystal's directions and weights the slowest waves most.", "Cahill's model gives 0.36 W/(m K) at 300 K for the conductivity that its lattice would have as a glass, which is roughly the least that it could have.", "In LDA it is a metal, whose electrons carry and scatter heat, so Slack's estimate is left out."]}, "run_times": {"this_calculation": ["LDA relaxation in a fixed cell for the elastic constants, 6 runs (6 atoms, 15×15×15 k-mesh): from 50 s to 2.6 min (both of those: 4 steps) on 16 vCPUs, summing to 7.6 min."]}}